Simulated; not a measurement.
{"formula": "Ho2Si2O7", "space_group": "Pnma", "property": "relaxed structure and formation energy", "method": {"name": "r²SCAN", "program": "our DFT code", "known_error": "On compounds of trivalent lanthanides with 4f in the core in our tests, it missed measured volumes by 1.5% and five formation enthalpies by 0.1 eV per atom on average. Its competing phases and elements may have used one too. Put on one zero, their energies agreed within 0.13 meV per atom in nine of ten, but about one magnetic run in fifty ended in another state."}, "notes": ["A learned potential took the relaxation's first steps, and DFT finished it. No distortion of lower symmetry was looked for, except any that an order of spins or orbitals brings, so the crystal may be unstable against one.", "The hull is built from a list of measured and predicted phases of these elements, in the same method. Most of those were relaxed by a learned potential and then loosely by DFT, which in a few left the potential's cell as it was.", "A label such as Si1 counts that element's sites, in the structure's order.", "The relaxed crystal is itself among the listed phases, one from the Materials Project.", "Ho is calculated as trivalent, with its 4f electrons held in the core, so their moment and levels are left out. Its PAW file is pslibrary's, regenerated with an added f projector that was set by agreement with VASP.", "Holding 4f in the core leaves false steps in formation energy from one lanthanide to the next. In our tests against measurement, and relative to La₂O₃, the sesquioxides in plain r²SCAN are bound too weakly by 0.4 eV for each Pr, 0.25 for Nd and 0.1 for Sm, and too strongly by up to 0.1 for Tb to Er and 0.2 for Tm. Gd's and Lu's, with 4f in the valence, are 0.15 and 0.2 too weak on that scale. The steps are smaller in alloys. The energy above the hull mostly cancels these steps. A frozen 4f shell overstates the lanthanides' contraction. In our r²SCAN tests against measured cells, insulators' volumes were typically 2% too large with Pr or Nd and 1 to 2% too small with Dy to Tm, against 0.5% too large with Y, La or Lu.", "The gap in r²SCAN is usually too narrow, but the 4f levels that are left out, above all Pr's and Tb's, can really lie inside a wide gap, and make the real one narrower still."], "values": {"formation_energy_eV_per_atom": -3.528, "energy_above_hull_meV_per_atom": 8, "band_gap_eV": 5.86, "gap_is_direct": true, "least_direct_gap_eV": 5.86, "density_g_per_cm3": 6.0, "volume_Å3_per_atom": 12.53, "magnetic_order_without_4f_moments": "none", "dimensions_of_bonding": 3, "is_polar": false, "nearest_neighbours_Å": {"Si–O": 1.61, "Ho–O": 2.2}, "neighbours": {"Ho": "7 O at 2.20 to 2.46 Å", "Si1 and Si2": "4 O at 1.61 to 1.68 Å [SiO₄ tetrahedron, angles 99 to 117°]", "O1": "2 Si at 1.67 and 1.68 Å (157° apart) and 2 Ho at 2.46 Å", "O2, O3, O4 and O5": "1 Si at 1.61 Å and 2 Ho at 2.20 to 2.43 Å"}, "shortest_distances_of_other_pairs_Å": {"Ho–Si": 3.11, "Si–Si": 3.28, "Ho–Ho": 3.77}, "lowest_mixture_of_other_formulas": [{"formula": "Ho2SiO5", "space_group": "C2/c", "share_of_atoms": 0.727, "formation_energy_eV_per_atom": -3.698, "structure_is_by_analogy": true}, {"formula": "SiO2", "space_group": "P3_221", "share_of_atoms": 0.273, "formation_energy_eV_per_atom": -3.021, "structure_is_from": "the Materials Project"}], "energy_above_that_mixture_meV_per_atom": -14}, "measured": ["Measured on Ho2Si2O7 (P-1): density 6110 kg/m³ (293 K).", "Measured on Ho2Si2O7 (P-1): density 6.11 g/cm³ (293 K).", "Measured on Ho2Si2O7 (type B (triclinic), P-1): density 6.15 g/cm³ (powder, X-ray density).", "Measured on Ho2Si2O7 (P-1): volume 11.91 Å³/atom (diffraction)."], "structure": {"cell": {"a": 13.592, "b": 8.091, "c": 5.014}, "sites": [["Ho", "8d", 0.1252, 0.0105, 0.1612], ["Si", "4c", 0.182, 0.25, 0.6216], ["Si", "4c", 0.4587, 0.25, 0.1248], ["O", "4c", 0.0799, 0.25, 0.4372], ["O", "4c", 0.1554, 0.25, 0.9339], ["O", "4c", 0.399, 0.25, 0.8464], ["O", "8d", 0.0481, 0.5799, 0.7918], ["O", "8d", 0.2335, 0.0846, 0.5092]], "relaxed_in": "r²SCAN", "before_relaxation": {"source": "a calculated one from the Open Quantum Materials Database", "space_group": "Pnma", "cell": {"a": 13.551, "b": 8.114, "c": 4.997}, "sites": [["Ho", "8d", 0.1249, 0.0109, 0.1649], ["Si", "4c", 0.1826, 0.25, 0.6253], ["Si", "4c", 0.4572, 0.25, 0.1245], ["O", "4c", 0.0791, 0.25, 0.4412], ["O", "4c", 0.156, 0.25, 0.9403], ["O", "4c", 0.3966, 0.25, 0.8439], ["O", "8d", 0.0491, 0.5785, 0.7909], ["O", "8d", 0.2338, 0.0837, 0.5107]]}}, "notes_on_the_results": {"notes": ["Through its 7 O, Ho shares edges with 2 Ho and 2 Si, and corners with 3 Ho and 4 Si. Through its 4 O, each Si shares edges with 2 Ho, and corners with 4 Ho and 1 Si (Si–O–Si 157°).", "The formation energy is relative to hcp Ho (taken without spin, though weak 5d moments would lower that metal by about 20 meV per atom in r²SCAN with 4f frozen), diamond Si and O₂ molecules.", "The crystal lies 8 meV per atom above another structure of this formula, one built by analogy with a form of Er₂Si₂O₇, in space group C2/m. That structure has a formation energy of −3.536 eV per atom and 12.8 Å³ per atom, and is listed with 11 atoms in its primitive cell. On its own mesh of k-points, that structure's gap is 5.4 eV in r²SCAN.", "Another structure of this formula, a measured one (COD 8103808) in space group P-1, lies 1 meV per atom above the crystal, which counts as a tie, and its volume is about 6% smaller.", "No moments survive from a start with parallel spins.", "The band gap is direct, at Γ."]}, "run_times": {"relaxation_and_ground_state": ["The learned potential PET-OMat, first guess at the structure, which DFT may not use (44 atoms): 12 s on 4 vCPUs (AMD EPYC).", "Our DFT code, r²SCAN single point, 2 runs (44 atoms): 14 s (24 k-points, spin-polarised) and 19 s (72 k-points) on 16 vCPUs (AMD EPYC).", "Our DFT code, r²SCAN relaxation (44 atoms, 24 k-points, 6 steps): 22 s on 16 vCPUs (AMD EPYC).", "Our DFT code, r²SCAN single point with band energies, 2 runs (44 atoms, 24 k-points): 13 s (bands at 7 k-points) and 46 s (bands at 78 k-points) on 16 vCPUs (AMD EPYC).", "Together these used 31 vCPU-minutes."]}}